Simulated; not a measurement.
{"formula": "CaYAsSe", "space_group": "R3m", "property": "electronic permittivity and Born charges", "method": {"name": "HSE06 perturbation theory, with the ions held, on the structure from r²SCAN+rVV10", "program": "dft", "known_error": "In our tests of HSE06 on 19 crystals without moments, the electronic permittivity was typically 2% from the measured one, and at worst 35% too low."}, "notes": ["The indices and the reflectance, at normal incidence, hold well below the gap and above the vibrations, and the polarisability is by Clausius and Mossotti's relation. A single permittivity is a mean over directions, and the single index and the reflectance follow from the mean electronic permittivity. The principal indices are listed lowest first, and the birefringence is their spread.", "Tensors have x along a and y in the plane of a and b, and a Born tensor is that of the atom at its site's listed position, with a row for each direction of the field.", "The structure's stability wasn't tested in HSE06."], "caution": "Some of these results are doubtful; see the notes after them.", "values": {"electronic_permittivity": 7.89, "refractive_index": 2.81, "principal_refractive_indices": [2.686, 2.87, 2.87], "birefringence": 0.184, "reflectance_below_the_gap": 0.226, "electronic_polarisability_Å3_per_formula_unit": 16.9, "electronic_permittivity_tensor": [[8.23, 0, 0], [0, 8.23, 0], [0, 0, 7.21]], "born_charges_e": [{"site": "Ca", "mean": 2.45, "tensor": [[2.22, 0, 0], [0, 2.22, 0], [0, 0, 2.89]]}, {"site": "Y", "mean": 3.58, "tensor": [[4.06, 0, 0], [0, 4.06, 0], [0, 0, 2.62]]}, {"site": "As", "mean": -3.3, "tensor": [[-3.57, 0, 0], [0, -3.57, 0], [0, 0, -2.75]]}, {"site": "Se", "mean": -2.73, "tensor": [[-2.72, 0, 0], [0, -2.72, 0], [0, 0, -2.77]]}]}, "structure": {"cell": {"a": 4.145, "c": 20.466}, "sites": [["Ca", "3a", 0, 0, 0], ["Y", "3a", 0, 0, 0.4921], ["As", "3a", 0, 0, 0.7506], ["Se", "3a", 0, 0, 0.2446]], "relaxed_in": "r²SCAN+rVV10", "starting_structure": "a calculated one from the Alexandria database"}, "ground_state": {"method": "r²SCAN+rVV10", "program": "dft", "energy_above_hull_meV_per_atom": 79, "magnetic_order": "none"}, "notes_on_the_results": {"notes": ["Those differ slightly, which adds to the error of any difference between the runs, and can by itself fail a check.", "The field's first k-mesh was too coarse, so HSE06's response is from a finer one.", "Where the gap without exact exchange is narrow or closed, as it is here, HSE06's electronic permittivity can be far off.", "The remaining notes are on the crystal's structure and ground state.", "At its size, the gap in r²SCAN+rVV10 is typically 20 to 40% too narrow, by our tests, and can be under half the real one."]}, "run_times": {"this_property": ["HSE06 single point (4 atoms, 49 k-points): 9 s on 16 vCPUs (Intel Xeon).", "HSE06 DFPT permittivity and Born charges with their ground state (4 atoms, 49 k-points): 88 s on 16 vCPUs (AMD EPYC).", "HSE06 DFPT permittivity and Born charges with their ground state (4 atoms, 196 k-points, 1,536-point k-mesh for the field's response in a reduced basis, 2,160-point k-mesh for the sum of the electric susceptibility, 3×3×3 k-mesh for the exact exchange in that response): 12 min on 32 vCPUs (Intel Xeon).", "r²SCAN DFPT permittivity and Born charges with their ground state (4 atoms, 49 k-points): 12 s on 4 vCPUs (AMD EPYC).", "r²SCAN DFPT permittivity and Born charges with their ground state (4 atoms, 196 k-points, further k-points of its own for the field's response): 60 s on 4 vCPUs (Intel Xeon).", "Together these used 6.9 vCPU-hours."]}}